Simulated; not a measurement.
{"material": "amorphous HfO₂ on InAs", "family": "amorphous insulators on silicon, germanium and other cubic channels", "design": {"channel": "InAs", "host": "Hf", "guest": null, "share": 0.1, "nitrogen": 0}, "what": "one periodic stack of amorphous HfO₂ and InAs(001), with two interfaces", "formula": "Hf50In48As40O112", "method": "A stack is periodic, with two abrupt interfaces on InAs(001), and has no native oxide, interlayer, hydrogen or fixed charge. Both of the channel's faces end in In. The insulator has just enough extra anions to take the electrons of the faces' cut bonds. The insulator was melted and quenched between the faces by the learned potential PET-MAD, with every mass set to 25 u, under restraints that keep the channel whole, its back bonds free of anions, the anions apart and the film unpolarised. Then r²SCAN relaxed it for up to about eight steps at one k-point, with the channel's inner planes held, and lined up the two sides by the potentials at their atoms. The insulator's edges are medians over 6 cells of the glass alone, which PET-MAD quenched and r²SCAN relaxed. They are from PBE0 with 1/ε∞ of exact exchange, in one snapshot of PET-MAD's zero-point and 300 K vibrations. The channel's edges are HSE06's at r²SCAN's lattice, with the valence edge raised as spin–orbit coupling raises r²SCAN's. The code is our DFT code, but for the channel's lattice and spin–orbit shift and the glass's ε∞, which are VASP's.", "check_against_measurements": {"summary": "This method failed its check, against internal photoemission from one group on 12 channels and photoemission from seven groups on silicon. Between channels, a change in the insulator's conduction edge over the channel's valence edge was 0.68 eV off (root mean square), where 0.5 was allowed and predicting no change gives 0.70. A change of insulator was 0.69 eV off for electrons, against 0.64, and 0.87 for holes, against 0.92. Without silica, both were about twice as far off as predicting no change. Against internal photoemission, the conduction edges of insulators other than silica lay 0.5 eV too low on silicon, on average, and 0.5 eV too high on germanium. Barriers for holes were 0.7 eV too high on average, and Al₂O₃'s and HfO₂'s on silicon 0.9 to 2.3 eV too high. Nine of the alloy channels weren't compared, SiGe among them. The channel's gap, which the barrier for electrons subtracts, is unchecked, as are the density, the permittivity and the bonds.", "properties": {}}, "caveats": ["The potential feels no long-range field, and it sets where the ions near the interface end up, and so the interface's dipole. Melting eight pairs again in r²SCAN moved their mean barriers by up to 0.7 eV, and the standard errors leave that out.", "A stack has a gap if r²SCAN gives it over 0.3 eV at its one k-point. The others are averaged in, and the mean is unsound if they are the majority.", "By our own rule, a cell is partly crystallised if its cations' strongest Bragg peak is over half a perfect crystal's. Glassy ones have 0.15 to 0.4 of it, and some lie between.", "The hybrid's gaps of these glasses can miss those of real films by about 2 eV either way. Silica's is 9.9 eV against a measured 8.9 (Afanas'ev and Stesmans, 2000)."], "this_stack": {"electron_barrier_ev": 3.311, "hole_barrier_ev": 2.688, "r2scan_gap_at_one_k_point_ev": 1.116}, "mean_of_all_stacks": {"electron_barrier_ev": 3.348, "hole_barrier_ev": 2.649, "percent_with_a_gap": 100.0}, "partly_crystallised": false, "strongest_bragg_peak_of_the_cations": 0.406, "mean_atom_of_the_channel_faces": {"bonds_to_insulator_anions": 2.375, "bonds_to_insulator_cations": 0.188, "bonds_along_the_face": 0.0, "share_with_under_four_bonds": 0.0}, "largest_force_left_ev_angstrom": 0.112, "quench_ps": 13.8, "structure_from_learned_potential": {"lattice_angstrom": [[12.219, 0.0, 0.0], [0.0, 12.219, 0.0], [0.0, 0.0, 31.584]], "sites_fractional": [["In", 0.0141, 0.9943, 0.4808], ["In", 0.2378, 0.2117, 0.4763], ["In", 0.9864, 0.5068, 0.4697], ["In", 0.3085, 0.7805, 0.5098], ["In", 0.5453, 0.9936, 0.4924], ["In", 0.7983, 0.2745, 0.4871], ["In", 0.5058, 0.5059, 0.4785], ["In", 0.7714, 0.7767, 0.4788], ["As", 0.1393, 0.3789, 0.4349], ["As", 0.3991, 0.1151, 0.4364], ["As", 0.1477, 0.8652, 0.4405], ["As", 0.3763, 0.6464, 0.4414], ["As", 0.6373, 0.3719, 0.4386], ["As", 0.8894, 0.1322, 0.4351], ["As", 0.6314, 0.8795, 0.4313], ["As", 0.8693, 0.6387, 0.4278], ["In", 0.0076, 0.257, 0.3858], ["In", 0.2554, 0.9995, 0.3889], ["In", 0.0151, 0.7639, 0.3868], ["In", 0.2595, 0.5116, 0.3881], ["In", 0.5047, 0.2533, 0.3877], ["In", 0.7593, 0.0112, 0.3866], ["In", 0.5002, 0.7534, 0.3867], ["In", 0.7452, 0.4976, 0.3854], ["As", 0.125, 0.125, 0.3385], ["As", 0.375, 0.375, 0.3385], ["As", 0.125, 0.625, 0.3385], ["As", 0.375, 0.875, 0.3385], ["As", 0.625, 0.125, 0.3385], ["As", 0.875, 0.375, 0.3385], ["As", 0.625, 0.625, 0.3385], ["As", 0.875, 0.875, 0.3385], ["In", 0.0, 0.0, 0.2901], ["In", 0.25, 0.25, 0.2901], ["In", 0.0, 0.5, 0.2901], ["In", 0.25, 0.75, 0.2901], ["In", 0.5, 0.0, 0.2901], ["In", 0.75, 0.25, 0.2901], ["In", 0.5, 0.5, 0.2901], ["In", 0.75, 0.75, 0.2901], ["As", 0.125, 0.375, 0.2418], ["As", 0.375, 0.125, 0.2418], ["As", 0.125, 0.875, 0.2418], ["As", 0.375, 0.625, 0.2418], ["As", 0.625, 0.375, 0.2418], ["As", 0.875, 0.125, 0.2418], ["As", 0.625, 0.875, 0.2418], ["As", 0.875, 0.625, 0.2418], ["In", 0.0, 0.25, 0.1934], ["In", 0.25, 0.0, 0.1934], ["In", 0.0, 0.75, 0.1934], ["In", 0.25, 0.5, 0.1934], ["In", 0.5, 0.25, 0.1934], ["In", 0.75, 0.0, 0.1934], ["In", 0.5, 0.75, 0.1934], ["In", 0.75, 0.5, 0.1934], ["As", 0.125, 0.125, 0.1451], ["As", 0.375, 0.375, 0.1451], ["As", 0.125, 0.625, 0.1451], ["As", 0.375, 0.875, 0.1451], ["As", 0.625, 0.125, 0.1451], ["As", 0.875, 0.375, 0.1451], ["As", 0.625, 0.625, 0.1451], ["As", 0.875, 0.875, 0.1451], ["In", 0.0013, 0.0027, 0.0951], ["In", 0.2501, 0.2459, 0.0969], ["In", 0.9993, 0.5002, 0.098], ["In", 0.2482, 0.7545, 0.0968], ["In", 0.5049, 0.9951, 0.0954], ["In", 0.7428, 0.2533, 0.0977], ["In", 0.5029, 0.5001, 0.0969], ["In", 0.7501, 0.7483, 0.097], ["As", 0.1227, 0.3727, 0.0501], ["As", 0.37, 0.1156, 0.0455], ["As", 0.1336, 0.8802, 0.0449], ["As", 0.3928, 0.6424, 0.0506], ["As", 0.6122, 0.3657, 0.0462], ["As", 0.8646, 0.1283, 0.0506], ["As", 0.6208, 0.8612, 0.0469], ["As", 0.8658, 0.6106, 0.0503], ["In", 0.9925, 0.2507, 0.0034], ["In", 0.2879, 0.9693, 0.9923], ["In", 0.9828, 0.7578, 0.0108], ["In", 0.2539, 0.5142, 0.0157], ["In", 0.4555, 0.2673, 0.998], ["In", 0.7573, 0.986, 0.0054], ["In", 0.509, 0.7341, 0.9861], ["In", 0.7378, 0.481, 0.9964], ["O", 0.0081, 0.9443, 0.6522], ["O", 0.8187, 0.5001, 0.8971], ["O", 0.7211, 0.7952, 0.541], ["Hf", 0.3785, 0.3728, 0.657], ["Hf", 0.1554, 0.2819, 0.6787], ["Hf", 0.49, 0.1843, 0.8756], ["O", 0.1872, 0.4769, 0.5728], ["O", 0.9434, 0.699, 0.6525], ["O", 0.729, 0.2535, 0.543], ["O", 0.3653, 0.556, 0.6342], ["Hf", 0.8622, 0.8475, 0.6553], ["Hf", 0.7116, 0.6987, 0.7309], ["O", 0.4352, 0.3856, 0.5958], ["Hf", 0.4009, 0.878, 0.6364], ["O", 0.3923, 0.7557, 0.6819], ["O", 0.2947, 0.7639, 0.7667], ["O", 0.6347, 0.2355, 0.9044], ["O", 0.4979, 0.9581, 0.6793], ["O", 0.0003, 0.5601, 0.7497], ["O", 0.0827, 0.4693, 0.9194], ["Hf", 0.9473, 0.6638, 0.5846], ["O", 0.9488, 0.0612, 0.5377], ["O", 0.8517, 0.493, 0.6903], ["Hf", 0.2627, 0.0237, 0.8774], ["Hf", 0.0322, 0.9641, 0.8197], ["Hf", 0.8369, 0.9604, 0.7519], ["O", 0.0864, 0.9754, 0.8772], ["O", 0.4728, 0.6138, 0.9281], ["Hf", 0.0301, 0.4816, 0.8034], ["O", 0.0181, 0.197, 0.7096], ["O", 0.6027, 0.0433, 0.8734], ["O", 0.6009, 0.8104, 0.741], ["Hf", 0.5443, 0.9767, 0.741], ["O", 0.1752, 0.0439, 0.7991], ["Hf", 0.7465, 0.1227, 0.8908], ["O", 0.7215, 0.3977, 0.6204], ["Hf", 0.9307, 0.3924, 0.9172], ["O", 0.3729, 0.4211, 0.9831], ["O", 0.1286, 0.2938, 0.5445], ["O", 0.9367, 0.2924, 0.5843], ["O", 0.8243, 0.9931, 0.6901], ["O", 0.9689, 0.621, 0.8313], ["O", 0.4005, 0.9345, 0.5199], ["Hf", 0.2242, 0.767, 0.7039], ["Hf", 0.8113, 0.9582, 0.555], ["O", 0.0697, 0.7357, 0.7226], ["O", 0.8839, 0.8887, 0.5012], ["O", 0.192, 0.7039, 0.8884], ["O", 0.1548, 0.0391, 0.5913], ["O", 0.5674, 0.5907, 0.5315], ["Hf", 0.7347, 0.5366, 0.6457], ["Hf", 0.7647, 0.2461, 0.6019], ["O", 0.3328, 0.1951, 0.538], ["O", 0.6271, 0.1732, 0.6223], ["O", 0.349, 0.1427, 0.8402], ["Hf", 0.5856, 0.6757, 0.8863], ["Hf", 0.0516, 0.0916, 0.9258], ["O", 0.6493, 0.3576, 0.7599], ["O", 0.9928, 0.1448, 0.8247], ["Hf", 0.1006, 0.6273, 0.9283], ["O", 0.5858, 0.133, 0.717], ["O", 0.4328, 0.2646, 0.932], ["O", 0.7039, 0.6343, 0.9691], ["O", 0.0033, 0.5249, 0.6149], ["O", 0.9372, 0.8374, 0.5886], ["O", 0.8554, 0.8066, 0.7259], ["Hf", 0.4405, 0.4411, 0.9255], ["Hf", 0.3589, 0.22, 0.7841], ["O", 0.6181, 0.8034, 0.9305], ["Hf", 0.2323, 0.7266, 0.8294], ["O", 0.4532, 0.8938, 0.7824], ["O", 0.8728, 0.3806, 0.9759], ["O", 0.2947, 0.4413, 0.8902], ["O", 0.0549, 0.0965, 0.9868], ["O", 0.1823, 0.5479, 0.8145], ["O", 0.4345, 0.8891, 0.9684], ["O", 0.9277, 0.3792, 0.5064], ["O", 0.7262, 0.7322, 0.665], ["O", 0.5078, 0.8035, 0.6025], ["O", 0.8277, 0.2368, 0.7589], ["Hf", 0.6612, 0.1985, 0.7701], ["Hf", 0.9688, 0.7282, 0.7733], ["O", 0.0205, 0.365, 0.8548], ["Hf", 0.0195, 0.574, 0.6831], ["O", 0.8565, 0.0905, 0.6062], ["Hf", 0.2177, 0.611, 0.6046], ["O", 0.6114, 0.4357, 0.9421], ["O", 0.235, 0.3238, 0.8242], ["O", 0.5024, 0.3763, 0.8687], ["O", 0.7579, 0.7132, 0.8782], ["Hf", 0.7951, 0.7376, 0.9396], ["O", 0.4134, 0.3901, 0.7808], ["O", 0.4915, 0.4457, 0.6919], ["O", 0.3927, 0.0302, 0.6093], ["O", 0.642, 0.5388, 0.8566], ["O", 0.0656, 0.182, 0.6344], ["O", 0.011, 0.3291, 0.7733], ["O", 0.6388, 0.5702, 0.7017], ["O", 0.182, 0.17, 0.8909], ["Hf", 0.8998, 0.3369, 0.7118], ["Hf", 0.4767, 0.7266, 0.784], ["O", 0.7521, 0.1687, 0.8281], ["O", 0.5317, 0.767, 0.8433], ["O", 0.2337, 0.832, 0.6391], ["O", 0.3838, 0.4493, 0.5239], ["O", 0.163, 0.6328, 0.9835], ["O", 0.0358, 0.264, 0.9316], ["O", 0.8402, 0.2423, 0.6681], ["O", 0.1082, 0.7171, 0.5845], ["Hf", 0.0791, 0.1699, 0.7675], ["O", 0.7862, 0.6269, 0.5951], ["Hf", 0.3266, 0.4684, 0.8264], ["O", 0.377, 0.6278, 0.8264], ["O", 0.8966, 0.8739, 0.8039], ["O", 0.2464, 0.2989, 0.6225], ["Hf", 0.5453, 0.476, 0.7514], ["O", 0.4352, 0.6088, 0.7385], ["O", 0.8248, 0.2902, 0.8847], ["O", 0.4078, 0.223, 0.675], ["O", 0.2142, 0.8803, 0.5497], ["O", 0.6097, 0.6156, 0.7798], ["O", 0.69, 0.0147, 0.7697], ["O", 0.0412, 0.3991, 0.6853], ["O", 0.9549, 0.69, 0.9436], ["O", 0.2318, 0.9237, 0.7176], ["O", 0.2562, 0.3999, 0.6948], ["O", 0.851, 0.439, 0.8129], ["Hf", 0.1055, 0.8819, 0.602], ["Hf", 0.8856, 0.2706, 0.82], ["Hf", 0.1636, 0.3287, 0.8841], ["Hf", 0.0189, 0.4177, 0.5615], ["O", 0.8126, 0.6643, 0.7802], ["Hf", 0.2953, 0.3419, 0.5628], ["O", 0.8903, 0.0715, 0.9121], ["O", 0.3374, 0.6626, 0.5626], ["O", 0.5779, 0.5988, 0.6214], ["Hf", 0.4758, 0.6138, 0.6757], ["Hf", 0.0476, 0.1613, 0.5697], ["O", 0.4147, 0.0469, 0.9068], ["O", 0.3953, 0.0731, 0.756], ["Hf", 0.9379, 0.1003, 0.6609], ["Hf", 0.5473, 0.9557, 0.9247], ["O", 0.2867, 0.8849, 0.8403], ["O", 0.5262, 0.2045, 0.8082], ["Hf", 0.5114, 0.1176, 0.6556], ["O", 0.2214, 0.2181, 0.7417], ["O", 0.2096, 0.9945, 0.9371], ["O", 0.1735, 0.6223, 0.6673], ["Hf", 0.4586, 0.545, 0.5721], ["O", 0.8471, 0.8548, 0.9796], ["O", 0.9855, 0.0272, 0.7578], ["O", 0.9846, 0.5719, 0.5334], ["O", 0.7434, 0.8906, 0.6128], ["Hf", 0.8, 0.586, 0.8363], ["Hf", 0.6626, 0.7513, 0.5964], ["O", 0.0956, 0.8078, 0.806], ["Hf", 0.6729, 0.3937, 0.8883], ["O", 0.1575, 0.0897, 0.5114], ["Hf", 0.2912, 0.0338, 0.5531], ["Hf", 0.2956, 0.9443, 0.7738], ["O", 0.6694, 0.0366, 0.951], ["O", 0.6791, 0.0188, 0.53]]}, "structure_after_r2scan": {"lattice_angstrom": [[12.219, 0.0, 0.0], [0.0, 12.219, 0.0], [0.0, 0.0, 31.584]], "sites_fractional": [["In", 0.0118, 0.9907, 0.48], ["In", 0.2375, 0.2076, 0.4735], ["In", 0.979, 0.5042, 0.4709], ["In", 0.3041, 0.7756, 0.511], ["In", 0.5374, 0.9935, 0.4914], ["In", 0.7938, 0.2649, 0.4888], ["In", 0.4977, 0.4988, 0.4782], ["In", 0.7658, 0.7714, 0.4784], ["As", 0.1353, 0.3777, 0.4366], ["As", 0.3998, 0.1132, 0.4345], ["As", 0.1441, 0.8565, 0.4406], ["As", 0.372, 0.6433, 0.4415], ["As", 0.6347, 0.3673, 0.4396], ["As", 0.8861, 0.1288, 0.4348], ["As", 0.6265, 0.876, 0.4313], ["As", 0.8654, 0.635, 0.4273], ["In", 0.0052, 0.2554, 0.3865], ["In", 0.2517, 0.994, 0.3902], ["In", 0.012, 0.7603, 0.387], ["In", 0.2566, 0.5086, 0.3888], ["In", 0.5046, 0.2529, 0.3874], ["In", 0.7554, 0.0072, 0.3873], ["In", 0.4971, 0.7497, 0.387], ["In", 0.7414, 0.4934, 0.386], ["As", 0.125, 0.125, 0.3385], ["As", 0.375, 0.375, 0.3385], ["As", 0.125, 0.625, 0.3385], ["As", 0.375, 0.875, 0.3385], ["As", 0.625, 0.125, 0.3385], ["As", 0.875, 0.375, 0.3385], ["As", 0.625, 0.625, 0.3385], ["As", 0.875, 0.875, 0.3385], ["In", 0.0, 0.0, 0.2901], ["In", 0.25, 0.25, 0.2901], ["In", 0.0, 0.5, 0.2901], ["In", 0.25, 0.75, 0.2901], ["In", 0.5, 0.0, 0.2901], ["In", 0.75, 0.25, 0.2901], ["In", 0.5, 0.5, 0.2901], ["In", 0.75, 0.75, 0.2901], ["As", 0.125, 0.375, 0.2418], ["As", 0.375, 0.125, 0.2418], ["As", 0.125, 0.875, 0.2418], ["As", 0.375, 0.625, 0.2418], ["As", 0.625, 0.375, 0.2418], ["As", 0.875, 0.125, 0.2418], ["As", 0.625, 0.875, 0.2418], ["As", 0.875, 0.625, 0.2418], ["In", 0.0, 0.25, 0.1934], ["In", 0.25, 0.0, 0.1934], ["In", 0.0, 0.75, 0.1934], ["In", 0.25, 0.5, 0.1934], ["In", 0.5, 0.25, 0.1934], ["In", 0.75, 0.0, 0.1934], ["In", 0.5, 0.75, 0.1934], ["In", 0.75, 0.5, 0.1934], ["As", 0.125, 0.125, 0.1451], ["As", 0.375, 0.375, 0.1451], ["As", 0.125, 0.625, 0.1451], ["As", 0.375, 0.875, 0.1451], ["As", 0.625, 0.125, 0.1451], ["As", 0.875, 0.375, 0.1451], ["As", 0.625, 0.625, 0.1451], ["As", 0.875, 0.875, 0.1451], ["In", 0.9986, 0.0046, 0.0953], ["In", 0.2499, 0.2463, 0.0963], ["In", 0.997, 0.5021, 0.0978], ["In", 0.246, 0.7557, 0.0968], ["In", 0.5026, 0.9967, 0.0949], ["In", 0.7393, 0.2566, 0.0975], ["In", 0.502, 0.4995, 0.0967], ["In", 0.748, 0.7499, 0.0967], ["As", 0.1183, 0.3714, 0.0504], ["As", 0.3665, 0.1142, 0.0438], ["As", 0.1277, 0.88, 0.0451], ["As", 0.3911, 0.6427, 0.0511], ["As", 0.6049, 0.3621, 0.045], ["As", 0.8607, 0.1294, 0.0511], ["As", 0.6159, 0.8607, 0.0464], ["As", 0.8617, 0.6111, 0.0495], ["In", 0.9879, 0.25, 0.0035], ["In", 0.2776, 0.9664, 0.9917], ["In", 0.975, 0.7616, 0.0105], ["In", 0.2494, 0.5141, 0.0178], ["In", 0.4485, 0.2646, 0.9942], ["In", 0.7507, 0.991, 0.0055], ["In", 0.5065, 0.7287, 0.9863], ["In", 0.7292, 0.4826, 0.9969], ["O", 0.9962, 0.9418, 0.6525], ["O", 0.8063, 0.5016, 0.9001], ["O", 0.7173, 0.7901, 0.541], ["Hf", 0.3638, 0.371, 0.6564], ["Hf", 0.1441, 0.2822, 0.6811], ["Hf", 0.473, 0.1684, 0.8751], ["O", 0.177, 0.4734, 0.5647], ["O", 0.9338, 0.6963, 0.6522], ["O", 0.7264, 0.2482, 0.5453], ["O", 0.3496, 0.5507, 0.633], ["Hf", 0.8513, 0.8445, 0.6557], ["Hf", 0.6978, 0.6953, 0.7312], ["O", 0.42, 0.38, 0.5949], ["Hf", 0.3888, 0.8782, 0.6346], ["O", 0.3791, 0.7545, 0.6799], ["O", 0.281, 0.7599, 0.7661], ["O", 0.6141, 0.2457, 0.8937], ["O", 0.4825, 0.9564, 0.6788], ["O", 0.99, 0.5559, 0.7509], ["O", 0.0666, 0.471, 0.9197], ["Hf", 0.9392, 0.6635, 0.585], ["O", 0.9415, 0.0571, 0.5363], ["O", 0.841, 0.4934, 0.6892], ["Hf", 0.2462, 0.0158, 0.8773], ["Hf", 0.0162, 0.9584, 0.82], ["Hf", 0.8197, 0.9535, 0.7529], ["O", 0.0687, 0.9722, 0.8777], ["O", 0.467, 0.6203, 0.9287], ["Hf", 0.0244, 0.4792, 0.805], ["O", 0.0045, 0.1982, 0.7119], ["O", 0.5903, 0.041, 0.8763], ["O", 0.5924, 0.8119, 0.7396], ["Hf", 0.5293, 0.9758, 0.7404], ["O", 0.1575, 0.0383, 0.7999], ["Hf", 0.7315, 0.1288, 0.8916], ["O", 0.7031, 0.3947, 0.6222], ["Hf", 0.9189, 0.3912, 0.9185], ["O", 0.3654, 0.4181, 0.9845], ["O", 0.1107, 0.2792, 0.5473], ["O", 0.9241, 0.3022, 0.5898], ["O", 0.811, 0.9884, 0.6906], ["O", 0.9639, 0.622, 0.8316], ["O", 0.3924, 0.9326, 0.5178], ["Hf", 0.2134, 0.7674, 0.7038], ["Hf", 0.8063, 0.9526, 0.5533], ["O", 0.0578, 0.73, 0.7222], ["O", 0.8789, 0.8838, 0.4998], ["O", 0.1815, 0.7022, 0.8883], ["O", 0.1391, 0.0397, 0.5862], ["O", 0.5547, 0.5864, 0.5309], ["Hf", 0.7204, 0.535, 0.646], ["Hf", 0.7535, 0.2456, 0.6052], ["O", 0.3207, 0.1944, 0.5354], ["O", 0.6192, 0.1648, 0.6233], ["O", 0.335, 0.1289, 0.8393], ["Hf", 0.5799, 0.6824, 0.8853], ["Hf", 0.0394, 0.0892, 0.9264], ["O", 0.6323, 0.3545, 0.759], ["O", 0.9784, 0.1423, 0.8254], ["Hf", 0.0928, 0.6266, 0.9293], ["O", 0.5695, 0.1333, 0.7173], ["O", 0.4225, 0.2668, 0.9278], ["O", 0.6887, 0.6385, 0.971], ["O", 0.0155, 0.5293, 0.6143], ["O", 0.9288, 0.8354, 0.5877], ["O", 0.8437, 0.8009, 0.7258], ["Hf", 0.427, 0.4509, 0.9268], ["Hf", 0.3453, 0.2193, 0.7852], ["O", 0.6133, 0.8103, 0.9298], ["Hf", 0.2175, 0.7174, 0.8286], ["O", 0.439, 0.889, 0.7806], ["O", 0.8631, 0.3795, 0.9771], ["O", 0.2775, 0.4456, 0.8953], ["O", 0.0492, 0.0946, 0.9872], ["O", 0.1747, 0.5419, 0.8171], ["O", 0.4259, 0.8847, 0.9708], ["O", 0.921, 0.3739, 0.5064], ["O", 0.7146, 0.7301, 0.6643], ["O", 0.4991, 0.8051, 0.6012], ["O", 0.813, 0.2417, 0.7605], ["Hf", 0.6477, 0.1967, 0.7708], ["Hf", 0.9568, 0.7245, 0.7728], ["O", 0.0128, 0.3604, 0.856], ["Hf", 0.0119, 0.5747, 0.6842], ["O", 0.8617, 0.0973, 0.607], ["Hf", 0.1977, 0.5998, 0.6039], ["O", 0.5991, 0.4347, 0.9415], ["O", 0.2365, 0.3196, 0.829], ["O", 0.4769, 0.4163, 0.8661], ["O", 0.7533, 0.7166, 0.8799], ["Hf", 0.7867, 0.7381, 0.9414], ["O", 0.401, 0.3879, 0.7806], ["O", 0.4795, 0.4429, 0.69], ["O", 0.3826, 0.0299, 0.608], ["O", 0.6382, 0.5477, 0.855], ["O", 0.0582, 0.1727, 0.6386], ["O", 0.9998, 0.3272, 0.775], ["O", 0.6247, 0.569, 0.7005], ["O", 0.1691, 0.1655, 0.8916], ["Hf", 0.8878, 0.3386, 0.7132], ["Hf", 0.462, 0.7229, 0.7827], ["O", 0.7424, 0.1633, 0.8285], ["O", 0.5256, 0.7662, 0.8409], ["O", 0.2205, 0.8408, 0.6408], ["O", 0.3743, 0.4428, 0.5223], ["O", 0.1599, 0.6296, 0.9836], ["O", 0.0262, 0.2635, 0.9332], ["O", 0.829, 0.2404, 0.6703], ["O", 0.1006, 0.7179, 0.5847], ["Hf", 0.0643, 0.1661, 0.7694], ["O", 0.7788, 0.6228, 0.5958], ["Hf", 0.3312, 0.4637, 0.8314], ["O", 0.3664, 0.6275, 0.8257], ["O", 0.8808, 0.8692, 0.8042], ["O", 0.2254, 0.3105, 0.623], ["Hf", 0.5292, 0.4735, 0.7495], ["O", 0.4193, 0.6066, 0.7361], ["O", 0.8104, 0.292, 0.8858], ["O", 0.3896, 0.2188, 0.6721], ["O", 0.2118, 0.8754, 0.5515], ["O", 0.5927, 0.6138, 0.7771], ["O", 0.6752, 0.0154, 0.7693], ["O", 0.0298, 0.3989, 0.6866], ["O", 0.9474, 0.6914, 0.9449], ["O", 0.2135, 0.9229, 0.7197], ["O", 0.247, 0.3967, 0.6975], ["O", 0.8424, 0.4395, 0.8162], ["Hf", 0.0964, 0.8828, 0.6018], ["Hf", 0.8733, 0.2701, 0.8213], ["Hf", 0.1543, 0.3269, 0.8865], ["Hf", 0.0115, 0.4137, 0.5611], ["O", 0.7992, 0.66, 0.7811], ["Hf", 0.2809, 0.3379, 0.5618], ["O", 0.8753, 0.0783, 0.9137], ["O", 0.3224, 0.6558, 0.5624], ["O", 0.5647, 0.5984, 0.62], ["Hf", 0.4607, 0.6121, 0.6739], ["Hf", 0.0194, 0.1601, 0.5763], ["O", 0.3995, 0.0378, 0.9078], ["O", 0.3809, 0.0713, 0.7565], ["Hf", 0.9281, 0.0968, 0.6659], ["Hf", 0.5365, 0.9573, 0.9296], ["O", 0.2713, 0.8794, 0.8399], ["O", 0.5124, 0.2037, 0.8099], ["Hf", 0.4972, 0.1145, 0.6549], ["O", 0.2074, 0.2165, 0.7447], ["O", 0.1951, 0.9853, 0.937], ["O", 0.1649, 0.6223, 0.6673], ["Hf", 0.4445, 0.5399, 0.571], ["O", 0.8393, 0.8593, 0.9791], ["O", 0.9658, 0.0249, 0.7581], ["O", 0.9716, 0.5697, 0.5338], ["O", 0.7367, 0.8893, 0.6119], ["Hf", 0.7986, 0.5893, 0.8384], ["Hf", 0.6533, 0.7493, 0.5964], ["O", 0.0822, 0.805, 0.8051], ["Hf", 0.6601, 0.4036, 0.887], ["O", 0.1667, 0.0705, 0.5009], ["Hf", 0.2788, 0.0318, 0.5496], ["Hf", 0.2816, 0.9419, 0.7749], ["O", 0.6538, 0.0504, 0.9542], ["O", 0.676, 0.0145, 0.5273]]}, "definitions": "The barrier for holes is the channel's valence edge less the insulator's, and that for electrons is the insulator's conduction edge less the channel's. By our own rule, the glass's valence edge passes over one filled level for every 20 anions, which in oxides usually puts it 0.2 to 0.7 eV under the highest, and with nitrogen can put it further. Its conduction edge passes over up to as many empty levels that are spread over fewer than ten atoms.", "run_times": ["r²SCAN and HSE06 on the channel's crystal in our DFT code (8 atoms): 52 s on 16 vCPUs (AMD EPYC).", "melt, quench and vibrations of the glass with PET-MAD, 6 runs (99 atoms): 858 to 1,550 s each on 4 vCPUs (AMD EPYC, Intel Xeon).", "r²SCAN relaxation of the glass in our DFT code, 6 runs (99 atoms): 121 to 575 s each on 16 vCPUs (AMD EPYC, Intel Xeon).", "levels of the glass in our DFT code, once with HSE06 and twice with dielectric-dependent PBE0, 6 runs (99 atoms): 457 to 883 s each on 16 vCPUs (AMD EPYC, Intel Xeon).", "melt and quench of the insulator on the channel with PET-MAD, 10 runs (250 atoms): 777 to 1,558 s each on 16 vCPUs (AMD EPYC, Intel Xeon).", "r²SCAN relaxation of the stack in our DFT code, 10 runs (250 atoms): 407 to 1,021 s each on 16 vCPUs (AMD EPYC, Intel Xeon)."]}